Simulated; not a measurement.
{"formula": "InPu2F8", "space_group": "Cm", "property": "magnetic ground state among collinear orders", "method": {"name": "r²SCAN", "program": "dft", "known_error": "On compounds of Ce, Yb and the actinides in our tests, it told rightly whether a magnet has a net moment or is an antiferromagnet in 29 of 41, and gave moments to 30 of 43 that have no magnetic order."}, "notes": ["The moments are spins alone, and a site's is that within a sphere whose radius is about 0.4 of its atom's shortest bond.", "The values with spin–orbit coupling rest on a further run, with no atom moved and the spins started along c. All the others leave it out. A small change in an actinide's spin doesn't show that the coupling matters little.", "The polarisation is averaged over about 0.1 eV.", "A partly filled 5f shell has several states in r²SCAN, and a calculation can end in one that is up to 0.1 eV per atom above the lowest, with another gap and another ranking of the magnetic orders.", "The moments on plutonium are the spins alone, without the orbital moment, which opposes the spin and is usually as large or larger. The real moments on plutonium, and their order, may be quite different, or they may vanish. With five 5f electrons plutonium's real moment is about 1 μB at most, and with six it is zero, so a larger spin here doesn't mean a larger real moment.", "r²SCAN can give a metal moments that are too large, or that the real one lacks, and can choose the wrong order."], "caution": "Some of these results are doubtful; see the notes after them.", "structure": {"cell": {"a": 7.133, "b": 11.06, "c": 4.435, "beta": 98.65}, "sites": [["In", "2a", 0, 0, 0], ["Pu", "4b", 0.0129, 0.3247, 0.4418], ["F", "2a", 0.4029, 0, 0.1937], ["F", "2a", 0.6159, 0, 0.7081], ["F", "4b", 0.0114, 0.2667, 0.9457], ["F", "4b", 0.2021, 0.1516, 0.5141], ["F", "4b", 0.32, 0.3536, 0.3601]], "relaxed_in": "r²SCAN", "starting_structure": "a calculated one from the Alexandria database"}, "values": {"magnetic_order": "ferromagnetic", "kind_of_order_is_decided_in_this_method": false, "net_moment_μB_per_formula_unit": 9.0, "magnetisation_T": 0.61, "site_moments_μB": {"Pu": 4.02}, "spin_polarisation_at_fermi_level_percent": 100, "whole_band_gap_of_the_insulating_spin_eV": 2.96, "with_spin_orbit": {"sizes_of_spin_moments_μB": {"Pu": 3.86}, "net_spin_moment_μB_per_formula_unit": 8.68}, "without_it_on_the_same_k_points": {"sizes_of_spin_moments_μB": {"Pu": 4.02}, "net_spin_moment_μB_per_formula_unit": 9.0}, "list_of_orders": [{"order": "parallel spins", "energy_meV_per_magnetic_atom": 0}, {"order": "spins opposed in none of the Pu–Pu pairs at 3.88 Å, none at 3.93 Å and all at 4.43 Å", "energy_meV_per_magnetic_atom": 3.5}, {"order": "spins opposed in none of the Pu–Pu pairs at 3.88 Å, all at 3.93 Å and none at 4.43 Å", "energy_meV_per_magnetic_atom": 3.6}, {"order": "spins opposed in none of the Pu–Pu pairs at 3.88 Å, all at 3.93 Å and all at 4.43 Å", "energy_meV_per_magnetic_atom": 6.7}]}, "ground_state": {"method": "r²SCAN", "program": "dft", "energy_above_hull_meV_per_atom": 95}, "notes_on_the_results": {"notes": ["By their coarse meshes of k-points, the list's energies can be several meV off.", "The magnetic order is undecided, since the lowest states are too close to rank with confidence. One of them has opposed spins and no net moment, and the values are for another. The pairs that F bridges at over 140° are Pu–F–Pu at 4.43 Å (148°).", "This is the lowest state found from nine collinear starts. The list's distances and energies, per Pu, are from rougher runs with fewer k-points, on the structure relaxed from parallel spins. With the two compared states relaxed and with the full k-points, the best other state lies 3.5 meV per Pu higher. The list leaves out further states, from +7.5 up.", "The ground state's Fermi level lies less than 0.1 eV above a gap of about 0.9 eV, with 1 electron between them for every 11 atoms. It is a half-metal, with its gap in the minority spin. r²SCAN puts the filled 5f levels of plutonium too high and the empty ones too low, which can close a gap, and then makes its magnetic order and spin polarisation unreliable. Such salts are usually insulators, so the real crystal may well have a gap."]}}